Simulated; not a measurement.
{"material": "amorphous Mo₇₀Ge₃₀", "nominal_atomic_percent": {"Ge": 30.0, "Mo": 70.0}, "how_its_cells_were_made": "The learned potential PET-MAD-S 1.6 cooled 6 melts of about 100 atoms (starting temperature 1900 to 2100 K) at 15 to 17 K/ps, with its pressure corrected to DFT's, to 45% of their starting temperature, and then to 300 K in a few ps. VASP, in r²SCAN at one k-point, without spin, then relaxed each glass's atoms and volume at 0 K. So fast a quench leaves more disorder than a real glass has, and the composition may really crystallise or unmix.", "cell": "Number 4 of 5. One cell's values scatter about the glass's.", "atoms_in_the_cell": {"Ge": 30, "Mo": 70}, "structure": {"method": "A learned potential's quench, relaxed in r²SCAN by VASP.", "cubic_cell_side_angstrom": 11.62, "positions_angstrom": {"Ge": [[5.07, 6.8, 9.14], [11.16, 6.7, 1.11], [0.46, 9.84, 8.25], [0.67, 2.06, 10.44], [9.56, 3.03, 2.29], [2.42, 3.0, 7.49], [1.38, 6.26, 7.28], [5.02, 1.07, 2.35], [6.06, 4.7, 1.18], [8.61, 7.17, 8.63], [5.42, 7.22, 1.43], [2.16, 3.76, 3.73], [9.07, 0.78, 8.08], [4.37, 9.91, 8.43], [6.76, 2.47, 9.35], [1.09, 10.93, 4.34], [10.14, 2.55, 5.91], [3.3, 8.61, 4.79], [8.2, 10.7, 6.28], [2.23, 8.38, 0.16], [5.78, 7.16, 5.55], [9.28, 6.9, 3.48], [6.58, 1.99, 5.62], [10.45, 9.66, 4.52], [8.27, 10.48, 2.87], [5.18, 11.55, 10.37], [2.4, 3.98, 11.08], [0.81, 8.3, 3.13], [7.31, 9.34, 10.52], [10.91, 6.34, 5.44]], "Mo": [[6.37, 11.55, 4.28], [9.66, 5.44, 10.18], [8.11, 3.12, 7.18], [4.39, 2.54, 4.41], [0.04, 9.24, 10.82], [7.88, 1.11, 1.7], [8.06, 3.52, 11.54], [2.38, 10.55, 10.3], [9.02, 4.37, 4.45], [10.65, 0.17, 2.63], [0.95, 6.34, 10.63], [6.82, 3.13, 3.08], [7.0, 6.47, 10.97], [1.82, 5.5, 1.64], [1.95, 0.6, 8.43], [8.78, 5.45, 1.4], [3.68, 7.45, 6.99], [0.61, 4.14, 5.91], [7.31, 4.95, 8.68], [9.39, 10.52, 0.27], [7.68, 8.3, 1.48], [1.83, 6.43, 4.49], [11.18, 7.4, 8.72], [2.35, 1.08, 2.72], [9.64, 2.86, 9.59], [10.07, 4.91, 7.51], [5.15, 3.34, 7.42], [10.22, 1.45, 0.28], [10.21, 8.89, 2.1], [5.61, 9.1, 3.14], [11.38, 4.87, 3.1], [4.28, 0.82, 6.6], [0.55, 4.34, 9.07], [1.97, 1.43, 5.5], [3.78, 3.39, 1.61], [1.15, 10.43, 1.57], [5.2, 4.34, 10.35], [4.02, 2.08, 9.35], [11.54, 2.09, 7.83], [6.4, 10.71, 1.01], [10.95, 11.6, 9.75], [4.81, 8.85, 10.86], [4.36, 5.44, 3.23], [6.19, 4.59, 5.43], [11.05, 4.15, 0.2], [5.37, 9.76, 6.0], [3.19, 5.07, 8.77], [8.81, 1.22, 4.29], [3.75, 6.26, 11.44], [8.14, 6.23, 6.16], [11.58, 2.21, 3.97], [2.93, 1.27, 11.61], [11.02, 11.45, 6.37], [5.8, 2.08, 0.14], [3.46, 4.89, 5.92], [6.87, 6.16, 3.4], [2.52, 10.35, 6.62], [9.28, 9.84, 8.93], [2.43, 8.0, 9.19], [9.66, 8.49, 6.63], [0.8, 8.52, 6.03], [7.77, 8.68, 4.69], [6.58, 8.5, 7.82], [9.48, 7.86, 11.09], [3.75, 11.04, 4.04], [0.81, 2.58, 1.5], [3.28, 8.16, 2.34], [7.92, 0.55, 10.54], [6.47, 0.26, 7.84], [3.79, 10.58, 1.15]]}}, "density": {"method": "The volume that VASP's r²SCAN gave after the learned potential's quench.", "known_error": "Against 31 measured amorphous metals it was 3% high on average, and its root-mean-square error in a change was 9%.", "g_per_cm3": 9.41}, "resistivity": {"method": "Calculated by the Kubo–Greenwood formula, in r²SCAN without spin, by our plane-wave PAW DFT code, at 500 eV on a shifted 3×3×3 mesh. The formula's delta function is broadened to a half-width of 0.1 eV at 1/e of its height. The conductivity is averaged over the axes. The structure is VASP's relaxed one, with no thermal motion, so the temperature enters only by the Fermi function. Spin–orbit coupling, localisation beyond the cell, and a real sample's impurities, voids and surfaces are left out.", "known_error": "It narrowly missed our bar on 93 measured amorphous metals with under 40% of Mn, Fe and Co. It was about 10% low on average, and the root-mean-square error of the logarithm was 26% (32% among films), against 53% for one constant. By a split made afterwards, the 71 that are based on transition metals give 21% against 28%, with 83% of clearly different pairs in the right order, where our bar is 85%. All ten that measure over 300 µΩ cm came out at 0.4 to 0.7 of that. Only one of the 93 held nitrogen, and none was a boride or phosphide of an early transition metal.", "cautions": ["Some of these results are doubtful; see the notes after them."], "at_300_k_microohm_cm": 161.0, "at_other_broadenings_microohm_cm": {"0.05 eV": 166.0, "0.2 eV": 152.0, "0.4 eV": 141.0}, "notes_on_the_results": {"cautions": ["In this cell, Bragg reflections are stronger than in most of our glasses, and such partial order can lower the resistivity.", "In this cell, the program found no broadening at which the conductivity is level at 300 K.", "Among the checked alloys that were calculated at 100 to 200 µΩ cm, one constant did as well as this method (22%), so a small difference from another such alloy may not be real."]}}, "density_of_states": {"method": "Our sums over the same levels, in r²SCAN without spin, by our plane-wave PAW DFT code, each broadened by exp(−x²/s²) with s = 0.15 eV, and counting both spins.", "known_error": "It wasn't checked against measurements. A measured Sommerfeld coefficient is larger than the bare one, by the electrons' coupling to vibrations and spins.", "at_the_fermi_level_per_ev_and_atom": 0.61}, "run_times": ["r²SCAN ground state and Kubo–Greenwood sums in our DFT code (100 atoms): 267 s on 16 vCPUs (AMD EPYC)."]}